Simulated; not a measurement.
{"formula": "UO2(OH)2", "space_group": "Pbca", "property": "refractive index and optical absorption", "method": {"name": "r²SCAN with spin–orbit coupling, by independent particles, with the shift that would give HSE06's gap without the coupling, and without excitons, local fields or phonons", "program": "dft", "known_error": "In our tests it missed 15 measured gaps of compounds of Tl, Pb or Bi by 0.4 eV on average, mostly too low, and eight refractive indices were 4% too high."}, "notes": ["Each transition is smeared by 0.1 eV, which limits how well an onset is placed.", "The onsets share the error of HSE06's gap.", "The remaining notes are on the crystal's structure and ground state.", "Where empty 5f levels set the gap, that in r²SCAN+rVV10 can be far narrower than a hybrid functional's, and we haven't tested it against measurement.", "With spin–orbit coupling a gap in r²SCAN+rVV10 is usually too narrow, so it needn't be nearer the real one than the gap without."], "caution": "The crystal's structure or ground state is in some doubt; see the notes after the results.", "structure": {"cell": {"a": 5.631, "b": 6.169, "c": 9.836}, "sites": [["U", "4a", 0, 0, 0], ["O", "8c", 0.146, 0.036, 0.1615], ["O", "8c", 0.1823, 0.1986, 0.4189], ["H", "8c", 0.1534, 0.1634, 0.323]], "relaxed_in": "r²SCAN+rVV10", "starting_structure": "a calculated one from the Materials Project"}, "values": {"refractive_index_at_long_wavelengths": 1.81, "electronic_permittivity": 3.26, "refractive_index_at_589_nm": 1.84, "refractive_index_at_589_nm_by_polarisation": {"along a": 1.8, "along b": 1.77, "along c": 1.94}, "birefringence_at_long_wavelengths": 0.177, "birefringence_at_589_nm": 0.173, "abbe_number": 37, "onset_of_direct_absorption_at_1_per_μm_eV": 4.37, "onset_above_band_gap_eV": 0.13, "onset_of_direct_absorption_at_10_per_μm_eV": 5.25, "direct_absorption_at_589_nm_per_μm": 0, "efficiency_of_an_ideal_solar_cell_0.5_μm_thick_by_direct_absorption_percent": 0.0}, "measured": ["Measured: refractive index 1.745 (β, at 589 nm, middle principal value).", "Measured: refractive index 1.735 (β, at 589 nm, least principal value).", "Measured: refractive index 1.78 (β, at 589 nm, greatest principal value)."], "ground_state": {"method": "r²SCAN+rVV10", "program": "dft", "energy_above_hull_meV_per_atom": 13, "magnetic_order": "none"}, "notes_on_the_results": {"notes": ["Every transition is moved up by 1.81 eV, which without the coupling would make the least direct gap 4.74 eV, as in HSE06. The coupling narrows r²SCAN's least direct gap by 0.45 eV, to 2.48 eV, which the shift makes 4.29 eV. It narrows r²SCAN's band gap by 0.49 eV, and the same change turns the 4.73 eV in HSE06 into 4.24 eV.", "The polarisations' onsets lie close together: their spread, from where one reaches 1 per μm to where all do, is 0.04 eV.", "Up to 11 eV, the mean ε₂, smoothed by 0.1 eV, has peaks of 1.9 at 6.3 eV and 3.3 at 9.2 eV.", "Without the coupling, by the same functional and shift, absorption would reach 1 per μm at 4.81 eV, which is 0.08 eV above its band gap of 4.73 eV; the spread between polarisations would be 0.10 eV; the index at 589 nm would be 1.84; the Abbe number would be 37.7; a film's efficiency would be 0.0%.", "Local fields would lower the index and the absorption most for light polarised perpendicular to its layers. In our tests on four layered semiconductors, that index less the one within the layers was 0.2 to 0.6 too high, so a large birefringence may be half the real one, and a small one many times too small or of the wrong sign. With an empty 5f shell, the real absorption can begin far under HSE06's gap. UO₃'s begins about 1 eV under it (Wei et al., Chem. Sci. 16, 6744, 2025), and uranyl salts absorb from 2.5 eV (Skrodzki et al., Sci. Rep. 8, 11629, 2018), though our HSE06 gives UO₂F₂ a gap of 5.0 eV. r²SCAN misplaces the f levels of uranium, so the transitions from or to them are unreliable.", "A uranyl group also absorbs light from about 2.5 eV (Skrodzki et al., 2018, Sci. Rep. 8, 11629), by an excitation within the group, which a band gap leaves out.", "The remaining notes are on the crystal's structure and ground state.", "The crystal lies 13 meV per atom above another structure of this formula, one from the Materials Project in space group Cmce."]}, "run_times": {"this_property": ["r²SCAN single point (28 atoms, 36 k-points): 14 s on 4 vCPUs (AMD EPYC).", "r²SCAN single point (28 atoms, 120 k-points): 11 s on 16 vCPUs (AMD EPYC).", "r²SCAN single point with band energies, 2 runs (28 atoms, 36 k-points): 9 s (bands at 26 k-points) and 30 s (bands at 66 k-points) on 16 vCPUs (AMD EPYC).", "HSE06 single point with band energies (28 atoms, 32 k-points, bands at 2 k-points): 1.9 min on 16 vCPUs (AMD EPYC).", "r²SCAN+SOC single point with band energies (28 atoms, 36 k-points, with a search for the band edges over many further k-points): 23 s on 16 vCPUs (AMD EPYC).", "r²SCAN+SOC single point with independent-particle optics (28 atoms, 75 k-points, 2,025-point k-mesh for the optics, 250 empty bands): 68 min on 32 vCPUs (AMD EPYC).", "r²SCAN single point with independent-particle optics (28 atoms, 75 k-points, 2,025-point k-mesh for the optics, 205 bands): 1.8 min on 16 vCPUs (AMD EPYC).", "r²SCAN single point with independent-particle optics (28 atoms, 48 k-points, 24-point k-mesh for the optics, 205 bands, k·p interpolation between the k-points): 1.8 min on 4 vCPUs (AMD EPYC).", "Together these used 38 vCPU-hours."]}}